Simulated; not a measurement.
{"formula": "Y6WO12", "space_group": "R-3", "property": "point defect", "of": {"defect": "interstitial H"}, "method": {"name": "HSE06 supercell at one k-point, with the atoms held where r²SCAN left them after a search in PBEsol, and corrected for its size", "program": "VASP 6.6.1, with our DFT code for the band gap and the permittivities, and pydefect 0.10.1 for the correction", "known_error": "Hydrogen's levels were 0.09 eV from measured ones on average in eight semiconductors, though in wide gaps it came out deep where a shallow state is also seen."}, "notes": ["Charges from +1 to −3 were calculated, in a supercell of 76 atoms whose images lie 9.8 Å apart. There, at one mean-value k-point, away from Γ, VASP relaxed 17 defect structures with PBEsol, and then, with r²SCAN, the best at each charge that the defect held. A relaxation stops, often at its first step in the second functional, once it is predicted to gain under 4 meV more in the first or 8 meV in the second, and that gain is counted. One that runs out of steps may have up to 50 meV left. The size correction (after Kumagai and Oba) uses a static permittivity of 17 to 25 by axis.", "Only its likeliest places were calculated, so a lower one may have been missed. Only the nearest neighbours are listed, so longer bonds may be left out.", "The remaining notes are on the crystal's structure and ground state.", "In a wide-gap oxide of Ti, V, Nb, Ta, Mo or W, the gap in r²SCAN is typically 0 to 15% below the measured edge of absorption, by our tests."], "caution": "Some of these results are doubtful; see the notes after them.", "values": {"host_band_gap_eV": 4.53, "stable_charges": [1, 0, -1], "transition_levels": [{"charges": "+1/0", "above_valence_band_eV": 3.58, "below_conduction_band_eV": 0.96}, {"charges": "0/-1", "above_valence_band_eV": 3.74, "below_conduction_band_eV": 0.8}]}, "structure": {"cell": {"a": 9.762, "c": 9.324}, "sites": [["Y", "18f", 0.0419, 0.2545, 0.6439], ["W", "3a", 0, 0, 0], ["O", "18f", 0.0318, 0.2234, 0.4002], ["O", "18f", 0.0374, 0.1824, 0.8878]], "relaxed_in": "r²SCAN", "starting_structure": "a measured one from the Crystallography Open Database"}, "ground_state": {"method": "r²SCAN", "program": "our DFT code", "energy_above_hull_meV_per_atom": 0, "magnetic_order": "none"}, "notes_on_the_results": {"notes": ["VASP then ran HSE06 on three of the defect's structures and on the perfect cell, with the atoms held. Those are the states that were stable in r²SCAN or might become so, and the hybrid hasn't tested any other charge. The valence-band top is the perfect cell's highest level, moved by r²SCAN's step from its k-point to the true top, and the gap of 4.5 eV is HSE06's by our DFT code. These values leave out spin–orbit coupling, which narrows the ground state's gap by 0.09 eV.", "As the Fermi level rises through the gap, the defect's charge goes from +1 to 0, then −1. (+1/0) lies 3.58 eV above the valence-band top and 0.96 eV below the conduction-band bottom. (0/−1) lies 3.74 eV above the valence-band top and 0.80 eV below the conduction-band bottom.", "Counting from the valence-band top, the study from r²SCAN's energies, in the same gap, has (+1/−1) at 3.54 eV.", "At a charge of +1, it has 1 O at 0.98 Å. At a charge of 0, with one unpaired electron and 86% of the atoms' spin on one W, it has 1 O at 0.98 Å. At a charge of −1, it has 3 Y at 2.11 Å and 3 O at 2.40 Å.", "The charge 0 is stable by only 0.08 eV, which is within this method's error, so it may not be stable at all. In such a compound of W, HSE06's gap may be too wide as well as too narrow, and the levels' depths err with it."]}, "run_times": {"this_property": ["Our DFT code, r²SCAN single point (19 atoms, 54 k-points): 8 s on 4 vCPUs (Intel Xeon).", "Our DFT code, HSE06 single point with band energies (19 atoms, 3×3×3 k-mesh, bands at 4 k-points): 59 s on 16 vCPUs (AMD EPYC).", "Our DFT code, r²SCAN single point with band energies (19 atoms, 100 k-points, bands at 4 k-points): 12 s on 4 vCPUs (AMD EPYC).", "Our DFT code, r²SCAN DFPT Γ-point phonons, permittivity and Born charges with their ground state (19 atoms, 54 k-points, further k-points of its own for the field's response): 30 s on 16 vCPUs (AMD EPYC).", "pydefect, finite-size charge corrections, 19 runs: 2 to 3 s each on 4 vCPUs (AMD EPYC), summing to 40 s.", "Its runs, timed or not, include those on the perfect crystal, and the semilocal search for the defect's structures."]}}